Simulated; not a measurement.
{"formula": "SrPtSn2", "space_group": "Immm", "property": "optical response and colour of a metal", "method": {"name": "r²SCAN", "program": "dft", "known_error": "In our tests on 21 metals, its reflectance near 633 nm missed the measured one by 4 percentage points in the median, but by 19 to 28 in copper, TiN and AuAl₂, and in an earlier test by 38 in VN."}, "notes": ["The spectrum is that of independent particles, without local fields or spin–orbit coupling. The free electrons' damping isn't calculated, but taken as 0.1 eV. The transitions between bands are smeared by 0.1 eV, and their lifetimes, which would smooth peaks and dips, are left out.", "A reflectance is a flat surface's at normal incidence, and the colour is that of its mirror reflection in daylight. They and ε are means over polarisations. The film is free-standing and has that mean ε, and the sunlight is AM1.5G. The sphere is far smaller than the wavelength, and a value for a range is a mean over photon energy.", "The lowest plasmon is taken as the first energy at which ε₁ rises through zero with an ε₂ under 2, or under 5 if that zero is sharp. The strongest peak of energy loss can lie far higher. Over 8 eV ε₁ often grazes zero, so the plasmon can be many eV wide, and another zero could have counted. Its energy hasn't been tested against measurement."], "values": {"unscreened_plasma_energy_of_free_electrons_eV": 3.28, "least_unscreened_plasma_energy_over_polarisations_eV": 2.09, "polarisation_of_plasmon_and_onset": "along a", "lowest_plasmon_eV": 12.44, "interband_onset_eV": null, "reflectance_percent": {"450 nm": 44, "550 nm": 46, "633 nm": 49, "650 nm": 49}, "permittivity_at_633_nm": {"ε1": -0.24, "ε2": 14}, "interband_ε2": {"0.5 eV": 34, "0.75 eV": 28, "1 eV": 32, "1.25 eV": 26, "1.5 eV": 20, "2 eV": 14, "3 eV": 12, "5 eV": 6.7}, "plasmonic_quality_−ε1/ε2_at_633_nm": 0.02, "colour_CIELAB": {"L*": 74, "a*": 1, "b*": 2, "C*": 2}, "sunlight_absorbed_by_an_opaque_piece_percent": 47, "daylight_through_a_10_nm_film_percent": 33, "width_of_hyperbolic_range_eV": 0.0, "absorption_of_a_small_sphere_in_water_um2_per_um3": {"400 to 700 nm": 18, "700 to 1350 nm": 6.9}, "mean_interband_ε2_from_800_to_2500_nm": 28}, "structure": {"cell": {"a": 4.789, "b": 9.664, "c": 17.607}, "sites": [["Sr", "4g", 0, 0.2422, 0], ["Sr", "4i", 0, 0, 0.2049], ["Pt", "8l", 0, 0.2526, 0.3499], ["Sn", "4i", 0, 0, 0.4155], ["Sn", "4j", 0.5, 0, 0.079], ["Sn", "8l", 0, 0.3436, 0.1969]], "relaxed_in": "r²SCAN", "starting_structure": "a calculated one from the Alexandria database"}, "ground_state": {"method": "r²SCAN", "program": "dft", "energy_above_hull_meV_per_atom": 10, "magnetic_order": "none"}, "notes_on_the_results": {"notes": ["The free electrons' plasma energy is 3.28 eV (4.4 along a, 2.1 along b and 2.9 along c). The plasmon is given for light polarised along a, where the crystal conducts best. That polarisation's ε₁ first rises through zero at 1.27 eV, but with an ε₂ of 9.7 that is too damped to count as a plasmon. The lowest zero that is sharp, or has little loss, is the plasmon at 12.44 eV.", "For light polarised along a, the ε₂ of the transitions between bands is already over 1 at 0.3 eV, the lowest energy that is looked at, so no onset is given. A clear window, in which it stays under 1 just above the plasmon, is looked for only where the plasmon lies under 5 eV.", "At 633 nm, by axis, ε is 4.0 + 11i along a, 0.15 + 16i along b and −4.9 + 16i along c. Depending on the polarisation, it reflects 40% along a, 50% along b and 57% along c, a contrast of 17 points.", "The absorption of a small sphere of it in water has no strong, clear peak between 0.5 and 5 eV, but rises to 75 μm² per μm³ by 5 eV. The sphere's plasmon needs ε₁ near −3.5 and a small ε₂.", "From 0.49 eV to 3.34 eV, ε₁ is negative for one polarisation and positive for another, and that is the widest of several such stretches. But to count as hyperbolic it has to be larger in size than ε₂ in both, and no such range is 0.05 eV wide. Within that stretch it comes nearest at 0.72 eV, where ε is −28 + 20i along a, 21 + 30i along b and 3.3 + 42i along c.", "The remaining notes are on the crystal's structure and ground state.", "The crystal lies 10 meV per atom above another structure of this formula, one built by analogy with a form of SrNiSn₂, in space group Cmcm."]}, "run_times": {"this_property": ["r²SCAN single point with independent-particle optics (16 atoms, 160 k-points, 80-point k-mesh for the optics, 267 bands, k·p interpolation between the k-points): 1.9 min on 16 vCPUs (Intel Xeon)."]}}